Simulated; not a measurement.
{"material": "amorphous Ti₀.₆Si₀.₄O₂ on monolayer MoSe₂", "family": "amorphous insulators on monolayer channels", "design": {"channel": "MoSe2", "host": "Ti", "guest": "Si", "share": 0.4, "nitrogen": 0}, "what": "one cell of amorphous Ti₀.₆Si₀.₄O₂", "formula": "Ti21O70Si14", "method": "Quenched from the melt with the learned potential PET-MAD, which also gave the vibrations, and relaxed with its cell in r²SCAN (our DFT code). The gap with vibrations is from one snapshot, so its difference from the gap at rest is noisy. A gap is at Γ. It passes over one filled level for every 20 anions, and up to as many empty ones that are spread over fewer than ten atoms. The optical permittivity is from r²SCAN in VASP.", "check_against_measurements": {"summary": "This method failed its check, against 20 barriers for holes by photoemission on MoS₂ and WS₂ of one or more layers. A change of insulator was 1.31 eV off (root mean square), where 0.5 was allowed and predicting no change gives 1.28. The values were 1.0 eV off, and the worst, one each of TiO₂ and ZnO, 2.5 eV. Three changes of channel on silica were 0.95 eV off, against 0.57. Six conduction edges by internal photoemission were from 0.4 eV too low to 1.4 eV too high. These figures are from before hydrogen was tethered to the anions in the melt. The channel's gap, which the barrier for electrons subtracts, is unchecked, as are the density, the permittivity and the bonds.", "properties": {}}, "caveats": ["By our own rule, a cell is partly crystallised if its cations' strongest Bragg peak is over half a perfect crystal's. Glassy ones have 0.15 to 0.4 of it, and some lie between.", "The hybrid's gaps of these glasses can miss those of real films by about 2 eV either way. Silica's is 9.9 eV against a measured 8.9 (Afanas'ev and Stesmans, 2000)."], "quench_ps": 13.8, "partly_crystallised": false, "density_g_cm3": 2.631, "optical_permittivity_zz": 3.096, "gap_ev": {"r2scan": 3.79, "hse06": 5.03, "dielectric_dependent_pbe0": 6.537, "dielectric_dependent_pbe0_with_vibrations": 6.335}, "cations": {"Si": {"anions_around": 4.0, "median_bond_angstrom": 1.618}, "Ti": {"anions_around": 4.952, "median_bond_angstrom": 1.867}}, "largest_force_left_ev_angstrom": 0.04, "structure_from_learned_potential": {"lattice_angstrom": [[11.699, 0.0, 0.0], [0.0, 11.699, 0.0], [0.0, 0.0, 11.699]], "sites_fractional": [["Si", 0.594, 0.1533, 0.2646], ["O", 0.1883, 0.9613, 0.4078], ["O", 0.8473, 0.3736, 0.752], ["Si", 0.9431, 0.377, 0.6504], ["O", 0.5928, 0.0385, 0.5366], ["O", 0.1429, 0.3035, 0.8963], ["O", 0.3423, 0.074, 0.5013], ["O", 0.5066, 0.2591, 0.927], ["O", 0.6004, 0.6187, 0.0522], ["O", 0.6889, 0.8338, 0.4515], ["O", 0.6843, 0.3965, 0.9497], ["O", 0.1702, 0.1308, 0.6168], ["O", 0.0274, 0.5331, 0.1571], ["O", 0.0785, 0.5308, 0.3768], ["Ti", 0.717, 0.9882, 0.4445], ["Si", 0.9151, 0.1687, 0.4789], ["Ti", 0.5989, 0.4116, 0.6095], ["O", 0.1944, 0.1643, 0.2933], ["Si", 0.8752, 0.6936, 0.7792], ["Ti", 0.9731, 0.0401, 0.0737], ["O", 0.3158, 0.9146, 0.6551], ["Si", 0.8346, 0.2447, 0.2359], ["Ti", 0.4093, 0.8567, 0.989], ["O", 0.3943, 0.69, 0.6636], ["O", 0.8592, 0.8234, 0.8264], ["O", 0.2812, 0.7524, 0.4875], ["O", 0.2866, 0.3767, 0.7455], ["Ti", 0.8147, 0.4481, 0.8851], ["O", 0.4019, 0.2142, 0.6397], ["O", 0.4133, 0.522, 0.1519], ["O", 0.4339, 0.0175, 0.964], ["O", 0.866, 0.9269, 0.3596], ["Ti", 0.196, 0.1297, 0.4478], ["Si", 0.1642, 0.403, 0.803], ["O", 0.3139, 0.5753, 0.3568], ["Ti", 0.6552, 0.7541, 0.1016], ["O", 0.6203, 0.27, 0.5593], ["O", 0.9999, 0.8779, 0.0037], ["O", 0.5112, 0.1401, 0.1545], ["Ti", 0.4408, 0.1533, 0.0191], ["Si", 0.1312, 0.6601, 0.8492], ["O", 0.8185, 0.0808, 0.521], ["Si", 0.8679, 0.8738, 0.9548], ["Ti", 0.3178, 0.9018, 0.4809], ["Ti", 0.2106, 0.4604, 0.3982], ["Ti", 0.0315, 0.9322, 0.3499], ["O", 0.512, 0.199, 0.3668], ["Ti", 0.3395, 0.6454, 0.2145], ["O", 0.6966, 0.2387, 0.2279], ["O", 0.4484, 0.7387, 0.25], ["Ti", 0.3665, 0.6258, 0.5224], ["Ti", 0.133, 0.8182, 0.0825], ["Si", 0.3326, 0.7927, 0.7319], ["Ti", 0.206, 0.2683, 0.1823], ["O", 0.7006, 0.5198, 0.5681], ["O", 0.9195, 0.4872, 0.571], ["O", 0.1755, 0.712, 0.2028], ["O", 0.7854, 0.7953, 0.0317], ["O", 0.8034, 0.5993, 0.8522], ["O", 0.8356, 0.6432, 0.4314], ["O", 0.1277, 0.7042, 0.979], ["O", 0.4118, 0.8284, 0.8384], ["O", 0.2099, 0.7466, 0.7748], ["O", 0.6566, 0.037, 0.3089], ["O", 0.0306, 0.7842, 0.376], ["O", 0.9055, 0.7087, 0.2223], ["O", 0.4542, 0.4446, 0.5555], ["O", 0.6809, 0.7535, 0.2586], ["Ti", 0.3255, 0.3624, 0.5988], ["O", 0.2368, 0.3028, 0.4768], ["O", 0.174, 0.529, 0.8561], ["O", 0.8347, 0.6866, 0.6482], ["O", 0.2589, 0.1165, 0.8317], ["O", 0.8475, 0.0095, 0.9793], ["O", 0.0279, 0.0932, 0.4407], ["O", 0.4684, 0.4824, 0.9367], ["O", 0.5098, 0.6579, 0.4596], ["O", 0.0863, 0.1072, 0.991], ["O", 0.0672, 0.3945, 0.707], ["O", 0.8998, 0.1418, 0.1665], ["O", 0.3841, 0.6894, 0.0284], ["O", 0.0083, 0.6595, 0.7878], ["O", 0.2531, 0.5063, 0.551], ["Si", 0.189, 0.1791, 0.9331], ["Ti", 0.8263, 0.7687, 0.3414], ["O", 0.0542, 0.9466, 0.1931], ["O", 0.2626, 0.8866, 0.051], ["O", 0.5755, 0.4017, 0.76], ["O", 0.0732, 0.3144, 0.124], ["Si", 0.5567, 0.3838, 0.8948], ["O", 0.8731, 0.2397, 0.3681], ["Ti", 0.5116, 0.1622, 0.5183], ["Si", 0.822, 0.5844, 0.5546], ["Ti", 0.5526, 0.7742, 0.3752], ["Si", 0.9767, 0.4146, 0.1118], ["O", 0.5496, 0.8532, 0.0591], ["O", 0.2492, 0.3869, 0.2596], ["O", 0.2821, 0.2039, 0.0423], ["O", 0.8688, 0.3684, 0.1853], ["Si", 0.4684, 0.5772, 0.0365], ["O", 0.9455, 0.2605, 0.5773], ["O", 0.4545, 0.89, 0.4138], ["Ti", 0.297, 0.0909, 0.6776], ["Ti", 0.0417, 0.6425, 0.2693], ["O", 0.934, 0.4279, 0.9801]]}, "structure_after_r2scan": {"lattice_angstrom": [[11.516, 0.04, 0.019], [0.04, 11.455, 0.031], [0.019, 0.031, 12.05]], "sites_fractional": [["Si", 0.5892, 0.1615, 0.2646], ["O", 0.182, 0.9571, 0.4126], ["O", 0.8534, 0.369, 0.7561], ["Si", 0.9471, 0.3775, 0.655], ["O", 0.5843, 0.0378, 0.5282], ["O", 0.1525, 0.3055, 0.8995], ["O", 0.3405, 0.0747, 0.4972], ["O", 0.5044, 0.2581, 0.9244], ["O", 0.6006, 0.6082, 0.0642], ["O", 0.6875, 0.8348, 0.4486], ["O", 0.6862, 0.3921, 0.9458], ["O", 0.1655, 0.1249, 0.6148], ["O", 0.0445, 0.5308, 0.1433], ["O", 0.0722, 0.5214, 0.3664], ["Ti", 0.7135, 0.992, 0.4404], ["Si", 0.9098, 0.1762, 0.4757], ["Ti", 0.5963, 0.4118, 0.6125], ["O", 0.203, 0.1571, 0.2942], ["Si", 0.8708, 0.7007, 0.7888], ["Ti", 0.9691, 0.0457, 0.0779], ["O", 0.324, 0.9133, 0.6508], ["Si", 0.8312, 0.2536, 0.2387], ["Ti", 0.4151, 0.8548, 0.9819], ["O", 0.4022, 0.6872, 0.6583], ["O", 0.8479, 0.8294, 0.8414], ["O", 0.2757, 0.7495, 0.4914], ["O", 0.2938, 0.3853, 0.7454], ["Ti", 0.8211, 0.4418, 0.8875], ["O", 0.3953, 0.2146, 0.636], ["O", 0.4007, 0.5165, 0.1413], ["O", 0.4477, 0.0176, 0.9568], ["O", 0.8644, 0.9313, 0.3559], ["Ti", 0.1935, 0.1323, 0.4471], ["Si", 0.1687, 0.4026, 0.8041], ["O", 0.3148, 0.5726, 0.3556], ["Ti", 0.6539, 0.7472, 0.1119], ["O", 0.6172, 0.2713, 0.5564], ["O", 0.9961, 0.8776, 0.0144], ["O", 0.5062, 0.1434, 0.1577], ["Ti", 0.4467, 0.151, 0.0192], ["Si", 0.134, 0.6678, 0.8469], ["O", 0.8153, 0.0839, 0.5182], ["Si", 0.8621, 0.8733, 0.9679], ["Ti", 0.3168, 0.9009, 0.4802], ["Ti", 0.2089, 0.4549, 0.3939], ["Ti", 0.0295, 0.9372, 0.3426], ["O", 0.5063, 0.2069, 0.3652], ["Ti", 0.3372, 0.639, 0.2165], ["O", 0.6911, 0.2512, 0.2276], ["O", 0.4548, 0.7289, 0.2438], ["Ti", 0.3678, 0.6237, 0.5221], ["Ti", 0.1409, 0.8216, 0.0791], ["Si", 0.343, 0.792, 0.7289], ["Ti", 0.2153, 0.2593, 0.1836], ["O", 0.7024, 0.5209, 0.5772], ["O", 0.9274, 0.4997, 0.5902], ["O", 0.179, 0.7154, 0.1972], ["O", 0.7882, 0.7863, 0.0447], ["O", 0.8087, 0.5967, 0.8591], ["O", 0.838, 0.6529, 0.4512], ["O", 0.1377, 0.7128, 0.9729], ["O", 0.4217, 0.8277, 0.833], ["O", 0.2176, 0.7474, 0.7709], ["O", 0.6553, 0.0434, 0.308], ["O", 0.0214, 0.782, 0.3591], ["O", 0.8923, 0.6767, 0.2325], ["O", 0.4489, 0.4473, 0.559], ["O", 0.6833, 0.7544, 0.2636], ["Ti", 0.3172, 0.3657, 0.6], ["O", 0.2306, 0.3002, 0.4749], ["O", 0.1669, 0.5312, 0.8543], ["O", 0.8255, 0.6958, 0.6628], ["O", 0.2549, 0.1115, 0.8284], ["O", 0.8384, 0.0109, 0.9934], ["O", 0.0247, 0.1019, 0.4337], ["O", 0.4702, 0.4853, 0.9322], ["O", 0.5112, 0.6534, 0.4546], ["O", 0.081, 0.106, 0.9864], ["O", 0.076, 0.3811, 0.7068], ["O", 0.8959, 0.1467, 0.1726], ["O", 0.3877, 0.6915, 0.0196], ["O", 0.0084, 0.6775, 0.7906], ["O", 0.245, 0.5067, 0.5439], ["Si", 0.1905, 0.1742, 0.9326], ["Ti", 0.8322, 0.7664, 0.3481], ["O", 0.0571, 0.955, 0.1929], ["O", 0.2696, 0.8963, 0.0465], ["O", 0.5751, 0.3976, 0.759], ["O", 0.0788, 0.3038, 0.127], ["Si", 0.5578, 0.383, 0.8907], ["O", 0.8639, 0.249, 0.3689], ["Ti", 0.5037, 0.1655, 0.5124], ["Si", 0.8225, 0.5927, 0.5706], ["Ti", 0.5518, 0.7722, 0.3702], ["Si", 0.9845, 0.4101, 0.1097], ["O", 0.5522, 0.8502, 0.0605], ["O", 0.2533, 0.381, 0.2613], ["O", 0.2836, 0.1926, 0.0399], ["O", 0.8749, 0.3769, 0.1882], ["Si", 0.4671, 0.5747, 0.0347], ["O", 0.9419, 0.2685, 0.5715], ["O", 0.4483, 0.8899, 0.4016], ["Ti", 0.2933, 0.0882, 0.6772], ["Ti", 0.0399, 0.6344, 0.2601], ["O", 0.9396, 0.4157, 0.9821]]}, "run_times": ["r²SCAN and HSE06 on the channel in our DFT code, 2 runs (3 to 12 atoms): 10 to 58 s each on 16 vCPUs (AMD EPYC).", "melt, quench and vibrations of the glass with PET-MAD, 6 runs (105 atoms): 3,016 to 3,149 s each on 4 vCPUs (AMD EPYC).", "r²SCAN relaxation of the glass in our DFT code, 6 runs (105 atoms): 225 to 812 s each on 16 vCPUs (AMD EPYC, Intel Xeon).", "levels of the glass in our DFT code, once with HSE06 and twice with dielectric-dependent PBE0, 6 runs (105 atoms): 251 to 456 s each on 16 vCPUs (AMD EPYC, Intel Xeon).", "melt and quench of the film with PET-MAD, 16 runs (141 atoms): 1,020 to 3,281 s each on 4 vCPUs (AMD EPYC, Intel Xeon).", "relaxation of the sheet on the film with PET-MAD and D3, 16 runs (177 atoms): 425 to 999 s each on 4 vCPUs (AMD EPYC).", "r²SCAN+rVV10 relaxation of the stack in our DFT code, 16 runs (177 atoms): 89 to 363 s each on 16 vCPUs (AMD EPYC, Intel Xeon)."]}